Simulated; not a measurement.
{"formula": "AgRhSe2", "space_group": "R-3m", "property": "orbital make-up of the electronic states", "method": {"name": "r²SCAN, with Löwdin's projections of the states", "program": "our DFT code", "known_error": "In our tests on 61 crystals, our DFT code and VASP agreed within 0.05 eV on a centre and 1 point on a share nine times in ten, but another choice of orbitals often changes a share by 10 to 60% of itself, and typically moves a centre by 0.1 eV, or by 0.3 for an early metal's d and 0.7 for a metal's p."}, "notes": ["Our DFT code projects the states on free atoms' orbitals, made orthogonal by Löwdin's method, and our own script averages over energy, so counts and shares are approximate.", "A shell's centre is the mean energy of the middle 80% of its filled states, over all its element's atoms, and its marks are the means around their 10% and 90% points. Its count includes its share of the bonds, so a formally empty shell has one too.", "Energies are from the valence-band top, and states are counted down to −12 eV, or −17 for Se 4p. A shell may have gaps between its marks, so its centre is a mean and needn't be a level. Weight in a distant band can pull a mark far out, and the centre too.", "The shares of the highest filled and the lowest empty state are means over any states that are degenerate with them. Those within 0.3 eV can differ, since a flatter band nearby can outweigh that state.", "The rest of the states lies in shells that aren't named, such as most elements' outer s, or in no orbital, as between the atoms. Most metals' empty p shells aren't projected on, so their neighbours' counts and shares take in part of that weight.", "These states are calculated without spin–orbit coupling, which would split Se 4p.", "The remaining notes are on the crystal's structure and ground state.", "r²SCAN puts Cu's and Ag's filled d levels too high, so such a compound's gap is typically 0.6 to 1.1 eV too narrow, and can close."], "structure": {"cell": {"a": 3.705, "c": 22.538}, "sites": [["Ag", "3a", 0, 0, 0], ["Rh", "3b", 0, 0, 0.5], ["Se", "6c", 0, 0, 0.1105]], "relaxed_in": "r²SCAN", "starting_structure": "a calculated one from the Alexandria database"}, "values": {"filled_shells": {"Ag 4d": {"electrons_per_atom": 9.8, "centre_eV": -3.92, "lower_mark_eV": -5.0, "upper_mark_eV": -3.0}, "Rh 4d": {"electrons_per_atom": 8.0, "centre_eV": -2.44, "lower_mark_eV": -4.9, "upper_mark_eV": -0.7}, "Se 4p": {"electrons_per_atom": 4.4, "centre_eV": -3.41, "lower_mark_eV": -5.7, "upper_mark_eV": -0.7}}, "shares_within_0.3_eV_of_the_valence_band_top_percent": {"Se 4p": 71, "Rh 4d": 25, "Ag 4d": 2, "the rest": 2}, "shares_within_0.3_eV_of_the_conduction_band_bottom_percent": {"Rh 4d": 43, "Se 4p": 19, "Ag 4d": 2, "the rest": 36}, "shares_of_the_highest_filled_state_percent": {"Se 4p": 81, "Rh 4d": 13, "Ag 4d": 4, "the rest": 1}, "shares_of_the_lowest_empty_state_percent": {"Rh 4d": 47, "Se 4p": 13, "Ag 4d": 2, "the rest": 38}}, "ground_state": {"method": "r²SCAN", "program": "our DFT code", "energy_above_hull_meV_per_atom": 30, "magnetic_order": "none"}, "run_times": {"this_property": ["Our DFT code, r²SCAN single point with density of states (4 atoms, 9×9×9 k-mesh, 17×17×17 k-mesh for the density of states): 10 s on 16 vCPUs (AMD EPYC)."]}}